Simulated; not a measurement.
{"formula": "CaCd4", "space_group": "Immm", "property": "orbital make-up of the electronic states", "method": {"name": "r²SCAN, with Löwdin's projections of the states", "program": "our DFT code", "known_error": "In our tests on 61 crystals, our DFT code and VASP agreed within 0.05 eV on a centre and 1 point on a share nine times in ten, but another choice of orbitals often changes a share by 10 to 60% of itself, and typically moves a centre by 0.1 eV, or by 0.3 for an early metal's d and 0.7 for a metal's p."}, "notes": ["Our DFT code projects the states on free atoms' orbitals, made orthogonal by Löwdin's method, and our own script averages over energy, so counts and shares are approximate.", "A shell's centre is the mean energy of the middle 80% of its filled states, over all its element's atoms, and its marks are the means around their 10% and 90% points. Its count includes its share of the bonds, so a formally empty shell has one too.", "In our tests against measurement (in arXiv:1505.05245 and arXiv:2007.11150), r²SCAN put the d states of Zn and Cd 1.6 to 3.2 eV too high.", "Energies are from the Fermi level, and states are counted down to −17 eV. A shell may have gaps between its marks, so its centre is a mean and needn't be a level. Weight in a distant band can pull a mark far out, and the centre too.", "Densities of states are of both spins, and are converged to about 5%, except beside narrow peaks and in dips. Those at the Fermi level are averaged over about 0.1 eV, so beside a steep edge they take in its tail.", "The empty d shell of Ca is projected on for the shares, and not for the counts.", "The d shell of Ca is wide enough to take in part of the neighbours' states, so its weight at the Fermi level can be too high."], "caution": "Some of these results are doubtful; see the notes after them.", "values": {"filled_shells": {"Cd 4d": {"electrons_per_atom": 10.0, "centre_eV": -9.18, "lower_mark_eV": -9.8, "upper_mark_eV": -8.6}}, "states_at_the_fermi_level_per_eV_per_atom": 0.36, "mean_states_per_eV_per_atom_in_ranges_from_the_fermi_level": {"−1.5 to 0 eV": 0.42, "−0.3 to 0 eV": 0.41, "0 to 0.3 eV": 0.33, "0 to 1.5 eV": 0.33}, "shares_at_the_fermi_level_percent": {"Ca 3d": 29, "Cd 4d": 1, "the rest": 70}, "states_at_the_fermi_level_per_eV_per_atom_of_its_element": {"Ca 3d": 0.53, "Cd 4d": 0.004}}, "structure": {"cell": {"a": 3.687, "b": 4.811, "c": 13.595}, "sites": [["Ca", "2a", 0, 0, 0], ["Cd", "4i", 0, 0, 0.3961], ["Cd", "4j", 0.5, 0, 0.2208]], "relaxed_in": "r²SCAN", "starting_structure": "a calculated one from the Alexandria database"}, "ground_state": {"method": "r²SCAN", "program": "our DFT code", "energy_above_hull_meV_per_atom": 20, "magnetic_order": "none"}, "notes_on_the_results": {"notes": ["Within 1.5 eV of the Fermi level the density of states, per eV and atom and averaged over about 0.1 eV, is highest (0.50) at −0.35 eV. Within 1.5 eV of the Fermi level it is lowest (0.30) at +0.65 eV.", "The rest of the states lies in shells that aren't named, such as most elements' outer s, or in no orbital, as between the atoms. At the Fermi level it is so large that the named shells are a poor description. Most metals' empty p shells aren't projected on, so their neighbours' counts and shares take in part of that weight.", "The remaining notes are on the crystal's structure and ground state.", "Another structure of this formula, one built by analogy with a form of EuIn₄, in space group C2/m, lies 18 meV per atom below the crystal."]}, "run_times": {"this_property": ["Our DFT code, r²SCAN single point with density of states, 2 runs (5 atoms, 10×10×10 k-mesh, 18×18×18 k-mesh for the density of states): 37 to 47 s each on 16 vCPUs (Intel Xeon).", "Of these, the runs added for the analysis of the shells (methods run: r²SCAN) used 13 vCPU-minutes.", "Of these, the runs added for the analysis of the Fermi level (methods run: r²SCAN) used 9.9 vCPU-minutes.", "A calculation may also rest on runs that weren't added for it."]}}